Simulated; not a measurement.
{"formula": "RbSr2Cr2F11", "space_group": "I4/mmm", "property": "electric field gradients and quadrupole couplings", "method": {"name": "r²SCAN+U (U = 1 eV on Cr)", "program": "dft", "known_error": "In our tests on 74 crystals, none a known magnet or with a U, 83 quadrupole couplings lay typically 10% from the measured ones, but small ones can be far off, and in four salts with nearly degenerate d orbitals Fe's Mössbauer splittings were mostly 1.6 to 3 times too large."}, "notes": ["The gradients are for atoms at rest. Vzz is the tensor's principal value of largest size. A coupling is the size of eQVzz/h, for the isotope's tabulated quadrupole moment Q (Stone, IAEA, INDC(NDS)-0833, 2021). A site's number counts its element's sites in the structure's order.", "The gradients are those of the magnetic state, whose order, uneven filling of the orbitals or slight distortion can give a site a gradient or an asymmetry that the structure's symmetry forbids. Where it makes a site's atoms differ, the largest is given. An NQR line leaves out the hyperfine field of that order, which would split it.", "The remaining notes are on the crystal's structure and ground state.", "In our tests on five chlorides and bromides, the gap in r²SCAN with a U was up to 1.5 eV too narrow. We have tested no fluoride, whose gap may be several eV too narrow.", "r²SCAN+U can choose the wrong magnetic order, or give one to a crystal that really has none."], "values": {"sites": {"Rb": {"Vzz_1e21_V_per_m2": -4.47, "asymmetry": 0.0, "Vzz_axis": "along c", "isotope": "87Rb", "quadrupole_coupling_size_MHz": 14.4, "highest_NQR_line_MHz": 7.21}, "Sr": {"Vzz_1e21_V_per_m2": -1.06, "asymmetry": 0.0, "isotope": "87Sr", "quadrupole_coupling_size_MHz": 7.79, "highest_NQR_line_MHz": 1.3}, "Cr": {"Vzz_1e21_V_per_m2": 0.49, "asymmetry": 0.0, "isotope": "53Cr", "quadrupole_coupling_size_MHz": 1.79, "highest_NQR_line_MHz": 0.895}, "F1": {"Vzz_1e21_V_per_m2": 12.1, "asymmetry": 0.0}, "F2": {"Vzz_1e21_V_per_m2": 6.23, "asymmetry": 0.0}, "F3": {"Vzz_1e21_V_per_m2": 5.96, "asymmetry": 0.12}}}, "structure": {"cell": {"a": 5.726, "c": 14.971}, "sites": [["Rb", "2a", 0, 0, 0], ["Sr", "4d", 0, 0.5, 0.25], ["Cr", "4e", 0, 0, 0.3727], ["F", "2b", 0, 0, 0.5], ["F", "4e", 0, 0, 0.2472], ["F", "16m", 0.2343, 0.2343, 0.3624]], "relaxed_in": "r²SCAN+U (U = 1 eV on Cr)", "starting_structure": "a calculated one, made by putting other elements into a structure from the Materials Project or the Crystallography Open Database and relaxing it with the learned potential PET-OMat"}, "ground_state": {"method": "r²SCAN+U", "program": "dft", "energy_above_hull_meV_per_atom": 4, "magnetic_order": "antiferromagnetic"}, "run_times": {"this_property": ["r²SCAN+U single point with electric field gradients (16 atoms, 147 k-points, spin-polarised): 92 s on 4 vCPUs (Intel Xeon)."]}}